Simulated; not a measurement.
{"formula": "Na2LiGaF6", "space_group": "P2_1/c", "property": "orbital make-up of the electronic states", "method": {"name": "r²SCAN, with Löwdin's projections of the states", "program": "our DFT code", "known_error": "In our tests on 61 crystals, our DFT code and VASP agreed within 0.05 eV on a centre and 1 point on a share nine times in ten, but another choice of orbitals often changes a share by 10 to 60% of itself, and typically moves a centre by 0.1 eV, or by 0.3 for an early metal's d and 0.7 for a metal's p."}, "notes": ["Our DFT code projects the states on free atoms' orbitals, made orthogonal by Löwdin's method, and our own script averages over energy, so counts and shares are approximate.", "A shell's centre is the mean energy of the middle 80% of its filled states, over all its element's atoms, and its marks are the means around their 10% and 90% points. Its count includes its share of the bonds, so a formally empty shell has one too.", "What a shell has below the lowest energy that is counted, as in the 2s bands of N, O and F, is left out, so its count can be short.", "Energies are from the valence-band top, and states are counted down to −12 eV, or −17 for Ga 4s. A shell may have gaps between its marks, so its centre is a mean and needn't be a level. Weight in a distant band can pull a mark far out, and the centre too.", "The shares of the highest filled and the lowest empty state are means over any states that are degenerate with them. Those within 0.3 eV can differ, since a flatter band nearby can outweigh that state.", "The remaining notes are on the crystal's structure and ground state.", "The gap of a halide in r²SCAN is typically 25 to 35% too narrow, by our tests."], "caution": "Some of these results are doubtful; see the notes after them.", "values": {"filled_shells": {"Ga 4s": {"electrons_per_atom": 0.4, "centre_eV": -4.44, "lower_mark_eV": -4.6, "upper_mark_eV": -4.3}, "Ga 4p": {"electrons_per_atom": 0.6, "centre_eV": -2.54, "lower_mark_eV": -2.9, "upper_mark_eV": -1.6}, "F 2p": {"electrons_per_atom": 5.7, "centre_eV": -1.06, "lower_mark_eV": -3.0, "upper_mark_eV": -0.1}}, "shares_within_0.3_eV_of_the_valence_band_top_percent": {"F 2p": 99, "the rest": 1}, "shares_within_0.3_eV_of_the_conduction_band_bottom_percent": {"Ga 4s": 21, "F 2p": 8, "the rest": 71}, "shares_of_the_highest_filled_state_percent": {"F 2p": 100}, "shares_of_the_lowest_empty_state_percent": {"Ga 4s": 19, "F 2p": 6, "the rest": 74}}, "structure": {"cell": {"a": 5.281, "b": 5.446, "c": 9.18, "beta": 124.8}, "sites": [["Na", "4e", 0.2345, 0.0549, 0.7491], ["Li", "2a", 0, 0, 0], ["Ga", "2d", 0.5, 0, 0.5], ["F", "4e", 0.1647, 0.1952, 0.454], ["F", "4e", 0.2594, 0.7137, 0.45], ["F", "4e", 0.3508, 0.0285, 0.2582]], "relaxed_in": "r²SCAN", "starting_structure": "a calculated one from the Alexandria database"}, "ground_state": {"method": "r²SCAN", "program": "our DFT code", "energy_above_hull_meV_per_atom": 0, "magnetic_order": "none"}, "notes_on_the_results": {"notes": ["The rest of the states lies in shells that aren't named, such as most elements' outer s, or in no orbital, as between the atoms. At the conduction-band bottom it is so large that the named shells are a poor description. Most metals' empty p shells aren't projected on, so their neighbours' counts and shares take in part of that weight.", "The remaining notes are on the crystal's structure and ground state.", "Learned potentials relaxed some other structures of this formula and put them higher, and DFT didn't calculate them, so one may still be lower."]}, "run_times": {"this_property": ["Our DFT code, r²SCAN single point with density of states (20 atoms, 100 k-points, 880-point k-mesh for the density of states): 38 s on 16 vCPUs (Intel Xeon)."]}}